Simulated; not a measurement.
{"what": "One Xe atom of 6.8 eV hits bare Pt(111), at 45° from the normal, as an ion from a plasma would", "aimed_at": "point 19 of an evenly scattered sequence, travelling at 160° from the x axis", "series": "Other records change one of the energy, the projectile, the angle, the aim and the surface.", "method": "Born–Oppenheimer dynamics on r²SCAN forces from plane-wave PAW DFT in VASP, at a cutoff of 400 eV, with the PAW files Pt and Xe_GW, the Γ point, Gaussian smearing of 0.2 eV and no dipole correction. Our script moved the atoms by velocity Verlet, with a varying time step. The slab was relaxed in r²SCAN, to forces of 0.02 eV/Å, and starts at rest, with no thermal or zero-point motion. The Xe arrives as a neutral atom with 6.8 eV far from the surface, and stands for an ion that has been neutralised on its way in. The atoms at the slab's back are on weak springs, with friction and a mass of at least 16 daltons, so that they take up the shock as a deep solid would. Atoms over 5.5 Å to the side of the first contact have a weaker friction, which takes up what would have spread sideways, unless the projectile has touched them or they're off their sites. Spin-polarised states are tried as atoms come loose, but only for H and for those with two or more unpaired electrons when free, and not always for fast ones, which can be taken out from 1 Å beyond a bond's length. If a trial's state is lower, and the atom or group that gains the moment is loose, that gets the difference back as motion, having been pulled back by too high a state. Otherwise the difference is lost. Whatever comes clear of the slab is taken out of the cell, and its energy is corrected for the rest of its way by calculating it and the slab apart. The run ends 60 fs after the last atom had 1 eV or was on its way out, or at a limit of time or steps. It goes on for up to 510 fs after the hardest collision while a halogen, or a projectile heavier than He, is driven in and most of the energy is potential, since it may then rebound. If a bond has changed, an atom other than H is over 2 Å from its place, or the slab has gained or lost an atom, it's then relaxed with its back held, which is a sudden quench.", "surface": "The slab was cut from the bulk crystal, with 5 atomic layers. The lowest 2 are held at the bulk's places. For this impact it was repeated sideways, to 2.33 times the area. The cell is Pt₁₄₀, over 187 Å², and 9.0 Å thick. Here only 28 atoms count as its back, and the rest are free.", "known_errors": "This is one trajectory, and no yield or mean. The first collision changes smoothly with the aim and the energy, but what leaves and what damage stays can change wholly with a shift of a few tenths of an Å, as a real surface's vibrations would bring. The surface is undamaged, where one under a plasma is soon disordered. The electrons stay in their ground state, so an ion's neutralisation energy and any heating of the electrons are left out. The usual cells' sizes and frictions were tested with the learned potential NEP89 and a ZBL repulsion, on 780 impacts of Ar at 25 to 75 eV on 13 surfaces, against cells of about 800 to 1,500 atoms, which for the amorphous ones were wider but no deeper. The projectile's fate was the same in 97%, and the energy that it kept differed by a mean 0.4% of the impact's. Where either cell lost an atom off its top, both lost as many in about 70%. The counts of broken bonds differed by 28% of their mean. In r²SCAN this method passed our check against measured scattering and trapping of noble gases on Pt and W, which doesn't test damage or sputtering. For Xe of 4 to 14 eV on Pt(111), the 89 of 96 trajectories that left at the measured angles lost a mean 47% of their energy, against 53% measured at 800 K (Rettner, Barker and Bethune, Phys. Rev. Lett. 67, 2183 (1991), read off a later replot). Their mean error was 11% of the loss, and 34% of its larger changes, of which 94% had the right sign. That met the mark that we had set beforehand. Of He atoms of 8, 15 and 25 eV on W(100), in a narrower cell of 64 atoms with the c(2×2) reconstruction, 0 of 32, 4 of 32, 9 of 32 weren't reflected, which a thin slab and a short run overstate, against 1%, 6%, 20% measured (van Gorkum and Kornelsen, Radiat. Eff. 52, 25 (1980)). That met the mark that we had set beforehand.", "depths": "Depths count down from the host's top, which is the highest atom of its own elements in the slab at rest, outside any loose molecule, and are negative above that. Bonds are judged by distance.", "first_atoms_near_the_line_of_flight_in_r²SCAN": [{"atom": "Pt", "depth_Å": 0.0, "off_the_line_by_Å": 1.59, "bonded_to": "9 Pt", "its_shortest_bond_Å": 2.77, "Bader_charge_e": -0.05}, {"atom": "Pt", "depth_Å": 0.0, "off_the_line_by_Å": 1.69, "bonded_to": "9 Pt", "its_shortest_bond_Å": 2.77, "Bader_charge_e": -0.05}, {"atom": "Pt", "depth_Å": 0.0, "off_the_line_by_Å": 0.89, "bonded_to": "9 Pt", "its_shortest_bond_Å": 2.77, "Bader_charge_e": -0.05}, {"atom": "Pt", "depth_Å": 2.33, "off_the_line_by_Å": 0.5, "bonded_to": "12 Pt", "its_shortest_bond_Å": 2.77, "Bader_charge_e": 0.04}], "outcome_in_r²SCAN": "The Xe is reflected, and keeps 3.93 eV (57.7% of its energy). Nothing else leaves within 413 fs. No bond is left broken or new.", "the_trajectory_in_r²SCAN": {"fs": 413, "steps": 83, "the_projectile's_greatest_depth_Å": -1.82, "its_closest_approaches_Å": {"Pt": 2.24}, "what_came_clear": [{"what": "Xe", "through": "the top", "clear_after_fs": 353, "kinetic_energy_far_away_eV": 3.93, "degrees_from_the_normal": 56, "turned_by_degrees": 80, "cost_of_the_rest_of_its_way_when_taken_out_eV": 0.09}], "greatest_kinetic_energy_of_one_of_the_slab's_atoms_eV": {"Pt": {"in_the_trajectory": 1.06, "from_a_head-on_collision_of_two_free_atoms": 6.54}}, "where_the_energy_is_at_the_end_eV": {"the_motion_of_all_that_left": 3.93, "the_motion_of_all_that_stayed": 0.98, "potential_energy": 1.13, "taken_up_by_friction": 0.71, "lost_by_the_total's_error": 0.05}, "some_steps": {"columns": ["fs", "the projectile's depth, Å", "its kinetic energy, eV", "its nearest atom, Å", "the slab's kinetic energy, eV", "the potential energy, eV"], "rows": [[1.3, -4.24, 6.87, "Pt 4.44", 0.0, -0.07], [24.0, -3.72, 6.9, "Pt 3.89", 0.0, -0.11], [44.4, -3.26, 6.9, "Pt 3.45", 0.0, -0.1], [64.9, -2.8, 6.74, "Pt 3.09", 0.0, 0.07], [85.8, -2.35, 6.16, "Pt 2.65", 0.02, 0.62], [108.6, -1.96, 4.38, "Pt 2.27", 0.26, 2.16], [113.7, -1.9, 3.93, "Pt 2.24", 0.45, 2.43], [136.4, -1.83, 3.38, "Pt 2.46", 1.39, 2.01], [193.3, -2.31, 3.87, "Pt 2.86", 1.2, 1.72], [246.8, -3.06, 4.1, "Pt 3.45", 0.86, 1.75], [299.8, -3.82, 4.07, "Pt 4.12", 1.03, 1.48], [353.2, -4.58, 4.01, "Pt 4.77", 1.55, 0.82], [395.2, null, null, null, 1.25, 0.96]]}}, "the_hardest_collision": {"about": "The step with the greatest force on the projectile, before anything had left. Its potential energy counts from the slab at rest and the projectile far away, and is a single point in each method on r²SCAN's structures. ", "fs": 113.7, "depth_Å": -1.9, "nearest_atom": "Pt", "distance_Å": 2.24, "r²SCAN_force_eV_per_Å": 8.5, "the_projectile's_kinetic_energy_eV": 3.93, "potential_energy_eV": {"r²SCAN": 2.43, "r²SCAN+rVV10": 2.1, "PBEsol": 1.87, "RPBE": 3.22}, "the_methods'_spread": "1.35 eV, which is 20% of the impact's energy"}, "starting_structure": {"about": "36 atoms at and beneath the first contact, relaxed in r²SCAN. All places are in Cartesian Å, with x and y from the aim, and z from the host's top. The line of flight crosses x = y = 0 at z = 2.00.", "cell": [[14.422, 2.776, 0.0], [-9.615, 11.102, 0.0], [0.0, 0.0, 23.0]], "atoms": ["Pt -0.60 -0.86 0.00", "Pt 1.80 -2.25 0.00", "Pt -0.60 1.91 0.00", "Pt 4.20 1.91 0.00", "Pt -3.01 0.53 0.00", "Pt 4.21 -3.64 0.00", "Pt 1.80 -5.03 0.00", "Pt -3.01 3.30 0.00", "Pt 6.61 0.52 0.00", "Pt 1.80 0.53 0.00", "Pt 4.21 -0.86 0.00", "Pt -0.60 -3.64 0.00", "Pt 1.80 3.30 0.00", "Pt -3.01 -2.25 0.00", "Pt -0.60 4.69 0.00", "Pt 1.00 -0.86 -2.33", "Pt 1.00 1.92 -2.33", "Pt -1.40 0.53 -2.33", "Pt 3.41 0.53 -2.33", "Pt -1.40 -2.25 -2.33", "Pt 3.40 -2.25 -2.33", "Pt 1.00 -3.64 -2.33", "Pt -1.40 3.30 -2.33", "Pt 3.41 3.30 -2.33", "Pt -3.80 -0.86 -2.33", "Pt 5.81 -0.86 -2.33", "Pt 1.00 4.69 -2.33", "Pt -1.40 -5.02 -2.33", "Pt -3.81 1.91 -2.33", "Pt 3.41 -5.02 -2.33", "Pt 5.81 1.92 -2.33", "Pt 0.20 0.53 -4.62", "Pt 2.60 -0.86 -4.62", "Pt 0.20 -2.25 -4.62", "Pt 2.60 1.92 -4.62", "Pt -2.20 -0.86 -4.62"]}, "run_times": ["r²SCAN relaxation in VASP (140 atoms): 4,048 s on 32 vCPUs (AMD EPYC).", "single points of a free atom or molecule in VASP, in several spin states (r²SCAN) (1 atoms): 139 s on 16 vCPUs (AMD EPYC).", "a leg of a r²SCAN trajectory in VASP (141 atoms): 11,319 s on 32 vCPUs (Intel Xeon).", "single points in VASP (r²SCAN, r²SCAN+rVV10, PBEsol, RPBE), 2 runs (140 to 141 atoms): 1,139 to 1,495 s each on 32 vCPUs (AMD EPYC, Intel Xeon).", "single points of a free atom or molecule in VASP, in several spin states (r²SCAN, r²SCAN+rVV10, PBEsol, RPBE) (1 atoms): 111 s on 16 vCPUs (AMD EPYC).", "r²SCAN single point in VASP, with Bader's charges by critic2 (140 atoms): 1,088 s on 32 vCPUs (Intel Xeon)."]}